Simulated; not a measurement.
{"formula": "LiNpI6", "space_group": "P-31m", "property": "magnetic ground state among collinear orders", "method": {"name": "r²SCAN+rVV10", "program": "dft", "known_error": "On compounds of Ce, Yb and the actinides in our tests, it told rightly whether a magnet has a net moment or is an antiferromagnet in 29 of 41, and gave moments to 30 of 43 that have no magnetic order."}, "notes": ["The moments are spins alone, and a site's is that within a sphere whose radius is about 0.4 of its atom's shortest bond.", "The values with spin–orbit coupling rest on a further run, with no atom moved and the spins started along c. All the others leave it out. A small change in an actinide's spin doesn't show that the coupling matters little.", "A partly filled 5f shell has several states in r²SCAN, and a calculation can end in one that is up to 0.1 eV per atom above the lowest, with another gap and another ranking of the magnetic orders.", "The moments on neptunium are the spins alone, without the orbital moment, which opposes the spin and is usually as large or larger. The real moments on neptunium, and their order, may be quite different, or they may vanish.", "r²SCAN puts the filled 5f levels of neptunium too high and the empty ones too low, so the real gap may be much wider than r²SCAN's, as it was by 1.5 to 2 eV in our tests of three dioxides."], "caution": "Some of these results are doubtful; see the notes after them.", "values": {"magnetic_order": "antiferromagnetic", "kind_of_order_is_decided_in_this_method": true, "net_moment_μB_per_formula_unit": 0.0, "site_moments_μB": {"Np": [2.83, -2.83], "I": [0.11, -0.11]}, "with_spin_orbit": {"sizes_of_spin_moments_μB": {"Np": 2.61}}, "without_it_on_the_same_k_points": {"sizes_of_spin_moments_μB": {"Np": 2.83}}, "list_of_orders": [{"order": "the ground state's order (spins opposed in none of the Np–Np pairs at 7.08 Å and 2/3 at 7.18 Å)", "energy_meV_per_magnetic_atom": -16.1}, {"order": "spins opposed in half of the Np–Np pairs at 7.08 Å and 2/3 at 7.18 Å", "energy_meV_per_magnetic_atom": -16.1}, {"order": "spins opposed in all of the Np–Np pairs at 7.08 Å and 2/3 at 7.18 Å", "energy_meV_per_magnetic_atom": -15.0}, {"order": "parallel spins", "energy_meV_per_magnetic_atom": 0}]}, "structure": {"cell": {"a": 7.164, "c": 7.093}, "sites": [["Li", "1a", 0, 0, 0], ["Np", "1b", 0, 0, 0.5], ["I", "6k", 0.3272, 0, 0.2512]], "relaxed_in": "r²SCAN+rVV10", "starting_structure": "a calculated one, made by putting other elements into a structure from the Materials Project or the Crystallography Open Database and relaxing it with the learned potential PET-OMat"}, "ground_state": {"method": "r²SCAN+rVV10", "program": "dft", "energy_above_hull_meV_per_atom": 91}, "notes_on_the_results": {"notes": ["By their coarse meshes of k-points, the list's energies can be several meV off.", "The crystal's relaxation moved far from the starting structure.", "The crystal's relaxation began in space group C2/m with 8 atoms in the primitive cell, and ended within 0.03 Å of the higher symmetry of space group P-31m.", "Spins are parallel out to 7.09 Å, and opposed in 2/3 of the Np–Np pairs at 7.16 Å and in 2/3 at 10.08 Å. The spins form alternating (010) layers, 6.2 Å apart. With its spins parallel, the net moment is 2.00 μB per formula unit, which counts the spin outside the spheres too.", "This is the lowest state found from ten collinear starts. The list's distances and energies, per Np, are from rougher runs with fewer k-points, on the structure relaxed from parallel spins. With the two compared states relaxed and with the full k-points, this state lies 17.0 meV per Np below parallel spins. The list leaves out further states, from +54 up."]}}